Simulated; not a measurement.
{"molecule": "TiMeCl2", "what": "The cross section and rate for the ionisation of dichloro(methyl)titanium by electrons, with its polarisability, in the gas", "formula": "CH3Cl2Ti", "ligands": {"Me": "methyl"}, "about": "Each species is calculated as one molecule in vacuum, in its lowest form found. Molecules are chosen to fill series, and some have never been made.", "series": ["The ions of MMeCl2, in the gas", "The ions of TiCl2X, in the gas", "The ions of TiMeX2, in the gas", "The ions of TiMe₃₋ₙClₙ, in the gas", "The ions of TiMeClₙ, in the gas"], "method": {"structure": "The lowest form found of the neutral, a doublet, from starts that the learned potential OrbMol-v2 proposed. It was relaxed in ωB97X-D3(BJ), in PySCF.", "cross_section": "The binary-encounter-Bethe (BEB) model of Kim and Rudd (Phys. Rev. A 50, 3954), a formula with no fitted constant, on the binding and kinetic energies of Hartree–Fock orbitals from PySCF 2.15.1. Those are in def2-TZVP. The level with the largest share (36%) of the orbital that ωB97X-D3(BJ)'s ion lacks is moved to ωB97M-V's vertical ionisation energy, as is any that lies above that, and the others keep Hartree–Fock's energies, which are often too deep. The rates depend strongly on those levels, so they're rougher than the peak. It's the total over all the ions that a collision gives, but leaves out excitation followed by autoionisation. Orbitals of like energies are listed together. Atoms beyond Ne have that basis uncontracted, and SBKJC core potentials, after Huo and Kim (Chem. Phys. Lett. 319, 576). Ionisation from those cores is left out.", "on_G₀W₀'s_levels": "The same sum, on ωB97X-D3(BJ)'s orbitals in that basis, with their binding energies from PySCF's G₀W₀ (density-fitted, by analytic continuation), and with no level moved. Each estimates a band of the photoelectron spectrum, without spin–orbit coupling, though beyond about 20 eV a real band often breaks up into satellites. Levels that DFT puts deeper than 40 eV only keep DFT's energies, and are marked so. A level's make-up is Löwdin's, in the free atoms' orbitals. Each spin has levels of its own, which only roughly stand for the ion's multiplets.", "dipole_and_polarisability": "ωB97M-V without its VV10 term, in PySCF, with all electrons in x2c-TZVPPall and diffuse functions. The polarisability is the electronic part alone, from the dipole in small static fields."}, "checks_against_measurements": ["On 1 measured peak cross section of a transition metal's compound, BEB on Hartree–Fock's levels is off by 0.30 Å² (2.0%), but that is too few to judge. BEB on G₀W₀'s levels is off by 9.7%.", "The rates, and the cross sections away from the peak, aren't checked.", "On 23 measured first photoelectron bands of transition metals' compounds (mostly closed shells), G₀W₀ is off by a mean of 0.25 eV (2.6%) and at most 0.7 eV, which passes the limit of 5% that was set beforehand. Their deeper levels aren't checked.", "On 16 measured polarisabilities (of hydrides, halides, three metallocenes and OsO4), ωB97M-V is off by a mean of 0.31 Å³ (3.6%), which passes the limit of 6% that was set beforehand, as do its trends. It had no case like this one, so this counts as unchecked."], "vertical_ionisation_energy_eV": {"ωB97M-V": 8.79, "PBE0-D3(BJ)": 8.63, "r²SCAN-D4": 8.34, "B2GP-PLYP-D3(BJ)": 8.53, "CCSD(T)": 8.6}, "Hartree–Fock_orbitals_[binding_eV,kinetic_eV,electrons]": [[11.1, 40.4, 1], [11.6, 36.6, 1], [12.6, 23.2, 2], [12.8, 48.7, 1, "moved to the ionisation energy"], [12.9, 22.8, 5], [13.2, 41.2, 1], [13.7, 28.4, 2], [14.3, 25.4, 1], [15.2, 59.8, 1], [15.3, 25.2, 4], [25.3, 33.6, 2], [29.1, 15.8, 4], [49.9, 66.4, 1], [51.2, 65.3, 2], [52.8, 65.9, 2], [53.8, 65.8, 1], [81.3, 37.2, 1], [83.2, 37.3, 1], [304.9, 435.9, 2]], "BEB_cross_section_Å²": {"10 eV": 0.0824, "12 eV": 0.278, "15 eV": 1.57, "20 eV": 4.69, "30 eV": 8.66, "50 eV": 11.8, "70 eV": 12.4, "100 eV": 12.1, "200 eV": 9.51, "500 eV": 5.56, "1000 eV": 3.37}, "its_peak": {"eV": 72, "Å²": 12.4}, "BEB_rate_coefficient_for_Maxwellian_electrons_m³_per_s": {"kT = 2 eV": {"value": 2.5e-16, "with_the_methods'_highest_and_lowest_ionisation_energies": [2.5e-16, 2.9e-16]}, "kT = 3 eV": {"value": 2.3e-15, "with_the_methods'_highest_and_lowest_ionisation_energies": [2.3e-15, 2.4e-15]}, "kT = 5 eV": {"value": 1.6e-14, "with_the_methods'_highest_and_lowest_ionisation_energies": [1.6e-14, 1.6e-14]}, "kT = 10 eV": {"value": 8.6e-14, "with_the_methods'_highest_and_lowest_ionisation_energies": [8.6e-14, 8.7e-14]}}, "on_G₀W₀'s_levels": {"G₀W₀_levels_[binding_eV,kinetic_eV,electrons,make-up]": [[9.0, 79.4, 1, "65% Ti 3d"], [10.6, 40.6, 1, "66% C 2p"], [10.7, 50.8, 1, "51% C 2p, 25% Ti 3d"], [12.0, 23.3, 4, "96% Cl 3p"], [12.2, 24.8, 3, "87% Cl 3p"], [12.3, 27.6, 1, "79% Cl 3p"], [12.7, 30.8, 2, "86% Cl 3p"], [13.3, 27.2, 1, "83% Cl 3p"], [13.4, 33.5, 1, "77% Cl 3p"], [14.5, 26.0, 4, "57% C 2p, 36% H 1s"], [22.2, 34.6, 2, "52% C 2s, 41% H 1s"], [24.4, 16.0, 4, "91% Cl 3s"], [44.7, 65.0, 3, "99% Ti 3p", "DFT's"], [45.7, 65.2, 3, "99% Ti 3p", "DFT's"], [70.5, 36.9, 2, "98% Ti 3s", "DFT's"], [279.2, 435.5, 2, "99% C 1s", "DFT's"]], "BEB_cross_section_Å²": {"10 eV": 0.0426, "12 eV": 0.272, "15 eV": 2.13, "20 eV": 5.56, "30 eV": 9.93, "50 eV": 13.2, "70 eV": 13.8, "100 eV": 13.3, "200 eV": 10.5, "500 eV": 6.08, "1000 eV": 3.67}, "its_peak": {"eV": 70, "Å²": 13.8}, "BEB_rate_coefficient_for_Maxwellian_electrons_m³_per_s": {"kT = 2 eV": 3e-16, "kT = 3 eV": 2.8e-15, "kT = 5 eV": 1.9e-14, "kT = 10 eV": 9.9e-14}, "agreement": "Its first level, at 9.03 eV, is 3% above ωB97M-V's vertical ionisation energy. Its peak is 11% above that on Hartree–Fock's levels, and its rate at kT = 3 eV is 22% above theirs."}, "in_ωB97M-V": {"dipole_moment_D": 1.63, "mean_polarisability_Å³": 11.7}, "atoms_in_ωB97X-D3(BJ)_Å": "Ti 0.000 0.000 0.000; C -1.582 0.511 1.209; H -1.680 -0.183 2.049; H -2.498 0.465 0.607; H -1.466 1.532 1.585; Cl 0.901 1.663 -1.148; Cl 0.632 -2.119 0.085", "run_times": ["ωB97X-D3(BJ) relaxations of a neutral species, with its vibrations, and its single points in four functionals and with spin–orbit coupling, and its ions at that structure, its Hartree–Fock orbitals and its dipole in small fields, in PySCF (7 atoms): 907 s on 4 vCPUs (Intel Xeon).", "ωB97X-D3(BJ) single points of a neutral and its cation, with the neutral's Hartree–Fock orbitals and G0W0 levels, in PySCF (7 atoms): 75 s on 4 vCPUs (Intel Xeon)."]}